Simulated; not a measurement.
{"formula": "Ba3Pd3Pt", "space_group": "C2/m", "property": "orbital make-up of the electronic states", "method": {"name": "r²SCAN, with Löwdin's projections of the states", "program": "our DFT code", "known_error": "In our tests on 61 crystals, our DFT code and VASP agreed within 0.05 eV on a centre and 1 point on a share nine times in ten, but another choice of orbitals often changes a share by 10 to 60% of itself, and typically moves a centre by 0.1 eV, or by 0.3 for an early metal's d and 0.7 for a metal's p."}, "notes": ["Our DFT code projects the states on free atoms' orbitals, made orthogonal by Löwdin's method, and our own script averages over energy, so counts and shares are approximate.", "A shell's centre is the mean energy of the middle 80% of its filled states, over all its element's atoms, and its marks are the means around their 10% and 90% points. Its count includes its share of the bonds, so a formally empty shell has one too.", "Energies are from the Fermi level, and states are counted down to −12 eV, or −17 for Ba 5p. A shell may have gaps between its marks, so its centre is a mean and needn't be a level. Weight in a distant band can pull a mark far out, and the centre too.", "Densities of states are of both spins, and are converged to about 5%, except beside narrow peaks and in dips. Those at the Fermi level are averaged over about 0.1 eV, so beside a steep edge they take in its tail.", "The rest of the states lies in shells that aren't named, such as most elements' outer s, or in no orbital, as between the atoms. Most metals' empty p shells aren't projected on, so their neighbours' counts and shares take in part of that weight.", "The empty d shell of Ba is projected on for the shares, and not for the counts.", "The d shell of Ba is wide enough to take in part of the neighbours' states, so its weight at the Fermi level can be too high.", "These states are calculated without spin–orbit coupling, which would split Ba 5p and Pt 5d."], "structure": {"cell": {"a": 11.507, "b": 4.496, "c": 15.422, "beta": 97.4}, "sites": [["Ba", "4i", 0.0761, 0, 0.1145], ["Ba", "4i", 0.125, 0, 0.4238], ["Ba", "4i", 0.1804, 0, 0.7351], ["Pd", "4i", 0.2208, 0, 0.9585], ["Pd", "4i", 0.4183, 0, 0.4238], ["Pd", "4i", 0.476, 0, 0.7303], ["Pt", "4i", 0.3697, 0, 0.1179]], "relaxed_in": "r²SCAN", "starting_structure": "a calculated one from the Alexandria database"}, "values": {"filled_shells": {"Ba 5p": {"electrons_per_atom": 6.0, "centre_eV": -13.71, "lower_mark_eV": -14.1, "upper_mark_eV": -13.4}, "Pd 4d": {"electrons_per_atom": 9.6, "centre_eV": -2.46, "lower_mark_eV": -3.7, "upper_mark_eV": -1.4}, "Pt 5d": {"electrons_per_atom": 9.4, "centre_eV": -2.51, "lower_mark_eV": -3.9, "upper_mark_eV": -1.1}}, "states_at_the_fermi_level_per_eV_per_atom": 0.37, "mean_states_per_eV_per_atom_in_ranges_from_the_fermi_level": {"−1.5 to 0 eV": 0.75, "−0.3 to 0 eV": 0.4, "0 to 0.3 eV": 0.34, "0 to 1.5 eV": 0.57}, "shares_at_the_fermi_level_percent": {"Ba 5d": 34, "Pd 4d": 20, "Pt 5d": 15, "the rest": 31}, "states_at_the_fermi_level_per_eV_per_atom_of_its_element": {"Ba 5d": 0.3, "Pd 4d": 0.17, "Pt 5d": 0.39}}, "ground_state": {"method": "r²SCAN", "program": "our DFT code", "energy_above_hull_meV_per_atom": 100, "magnetic_order": "none"}, "notes_on_the_results": {"notes": ["Within 1.5 eV of the Fermi level the density of states, per eV and atom and averaged over about 0.1 eV, is highest (1.48) at the lower end of that range. Within 1.5 eV of the Fermi level it is lowest (0.30) at +0.40 eV."]}, "run_times": {"this_property": ["Our DFT code, r²SCAN single point with density of states, 2 runs (14 atoms, 243 k-points, 1,280-point k-mesh for the density of states): 2.6 to 4.2 min each on 16 vCPUs (Intel Xeon).", "Of these, the runs added for the analysis of the shells (methods run: r²SCAN) used 68 vCPU-minutes.", "Of these, the runs added for the analysis of the Fermi level (methods run: r²SCAN) used 42 vCPU-minutes.", "A calculation may also rest on runs that weren't added for it."]}}